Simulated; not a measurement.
{"formula": "MgGaF5", "space_group": "C222_1", "property": "surface energy and band edges", "of": {"face": "(0 1 0)", "termination": "half a plane of F, with Ga at 1.30 Å beneath it as cut"}, "method": {"name": "r²SCAN on a slab, with HSE06 for the band edges that are marked so", "program": "dft", "known_error": "In our tests on ten faces, ionisation energies were on average 0.4 eV off in HSE06 and 0.8 in r²SCAN, and up to 1.1 and 1.7 too low (MgO), and seven faces' affinities 0.3 and 0.4 eV off on average, and up to 0.9 and 1.2; the surface energy is untested."}, "notes": ["The band edges are the crystal's own, and leave out the face's states in the gap.", "The cut leaves half of one plane on each side, and a face that ends in a whole plane can have very different values.", "The cut breaks 9.2 Ga–F (1.89 Å) bonds per nm², for the two new faces together.", "The slab is bare and stoichiometric. A learned potential (PET-OMat) chose its cut and starting positions, from which r²SCAN relaxed it, with its middle held. A reconstruction may have been missed.", "The remaining notes are on the crystal's structure and ground state.", "The gap of a halide in r²SCAN is typically 25 to 35% too narrow, by our tests."], "caution": "Some of these results are doubtful; see the notes after them.", "values": {"surface_energy_J_per_m2": 0.86, "ionisation_energy_eV": 12.29, "electron_affinity_eV": 5.47, "ionisation_energy_hse06_eV": 13.52, "electron_affinity_hse06_eV": 5.18, "gap_at_face_eV": 5.31, "filled_surface_states_above_valence_top_eV": 1.5, "tensile_surface_stress_averaged_over_directions_N_per_m": 0.0, "outer_atoms_move_out_from_slab_middle_A": {"F": 0.3}}, "structure": {"cell": {"a": 4.744, "b": 14.141, "c": 4.575}, "sites": [["Mg", "4b", 0, 0.1887, 0.25], ["Ga", "4b", 0, 0.4083, 0.25], ["F", "4a", 0.6626, 0, 0], ["F", "8c", 0.1716, 0.3026, 0.0338], ["F", "8c", 0.1953, 0.1018, 0.9973]], "relaxed_in": "r²SCAN", "starting_structure": "a calculated one, made by putting other elements into a structure from the Materials Project or the Crystallography Open Database and relaxing it with the learned potential PET-OMat", "slab": {"atoms": 42, "thickness_A": 21.2, "surface_cell": {"a": 4.57, "b": 4.74, "gamma": 90.0}}}, "ground_state": {"method": "r²SCAN", "program": "dft", "energy_above_hull_meV_per_atom": 17, "magnetic_order": "none"}, "notes_on_the_results": {"notes": ["The gap is wider than any in our tests, so the band edges may be off by more than in those.", "Another cut of this face gives 0.85 J/m²."]}, "run_times": {"this_property": ["The learned potential PET-OMat, first guess at the structure, which DFT may not use (14 atoms): 9 s on 4 vCPUs (AMD EPYC).", "The learned potential PET-OMat, screening and relaxations of candidate slabs, 3 runs (at most 128 atoms): from 2.0 min (1 face) to 11 min (15 faces) on 16 vCPUs (AMD EPYC), summing to 17 min.", "r²SCAN relaxation in a fixed cell, 8 runs (cell with vacuum): from 12 s (28 atoms, 16 k-points, 6 steps) to 1.7 min (140 atoms, 8 k-points, 6 steps) on 16 vCPUs, summing to 5.3 min.", "r²SCAN single point, 8 runs (cell with vacuum): from 12 s (84 atoms, 3 k-points) to 2.1 min (140 atoms, 10 k-points) on 16 vCPUs, summing to 4.7 min.", "r²SCAN single point, 7 runs: from 9 s (14 atoms, 80 k-points) to 22 s (28 atoms, 60 k-points) on 4 vCPUs, summing to 1.7 min.", "r²SCAN single point with band energies, 4 runs (cell with vacuum): from 22 s (42 atoms, 25 k-points, bands at 28 k-points) to 3.0 min (140 atoms, 10 k-points, bands at 18 k-points) on 16 vCPUs, summing to 5.2 min.", "r²SCAN single point with band energies, 2 runs (14 atoms, bands at 1 k-point): 7 s (36 k-points) and 8 s (60 k-points) on 4 vCPUs (Intel Xeon).", "HSE06 single point, 5 runs: from 8 s (14 atoms, 36 k-points) to 92 s (84 atoms, 3 k-points, cell with vacuum) on 16 vCPUs (AMD EPYC), summing to 3.4 min.", "Together these used 9.5 vCPU-hours.", "These runs were for 4 cuts of its faces together."]}}